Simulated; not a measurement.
{"formula": "Rh2Se", "space_group": "Cmcm", "property": "relaxed structure and formation energy", "method": {"name": "r²SCAN+rVV10", "program": "dft", "known_error": "On layered crystals in our tests, it missed measured formation enthalpies by 0.08 eV per atom and volumes by 1.9% on average. Its competing phases and elements may have used any of our builds. Put on one zero, their energies agreed within 0.13 meV per atom in nine of ten, but about one magnetic run in fifty ended in another state."}, "notes": ["A learned potential took the relaxation's first steps, and DFT finished it. No distortion of lower symmetry was looked for, except any that an order of spins or orbitals brings, so the crystal may be unstable against one.", "The hull is built from a list of measured and predicted phases of these elements, in the same method. Most of those were relaxed by a learned potential and then loosely by DFT, which in a few left the potential's cell as it was.", "In our tests the cohesive energies of 22 transition metals missed by 0.4 eV per atom on average, and a compound carries its elements' errors in proportion.", "The states at the Fermi level are averaged over about 0.1 eV.", "A label such as Rh1 counts that element's sites, in the structure's order.", "The formation energy is relative to fcc Rh and trigonal Se.", "Our list of phases has no other structure of this formula, so none was compared."], "values": {"formation_energy_eV_per_atom": -0.218, "energy_above_hull_meV_per_atom": 73, "cohesive_energy_eV_per_atom": 5.0, "band_gap_eV": 0.0, "states_at_fermi_level_per_eV_per_atom": 0.47, "unenhanced_sommerfeld_coefficient_mJ_per_K2_per_mol_of_atoms": 1.12, "density_g_per_cm3": 8.74, "volume_Å3_per_atom": 18.04, "magnetic_order": "none", "dimensions_of_bonding": 2, "is_polar": false, "nearest_neighbours_Å": {"Rh–Se": 2.42}, "neighbours": {"Rh1": "2 Se at 2.42 Å and 8 Rh (2 at 2.66, 2 at 2.68 and 4 at 2.71 Å)", "Rh2": "2 Se at 2.43 Å (109° apart) and 8 Rh (2 at 2.68, 4 at 2.71 and 2 at 2.86 Å)", "Se": "4 Rh (2 at 2.42 and 2 at 2.43 Å)"}, "lowest_mixture_of_other_formulas": [{"formula": "Rh2Se3", "space_group": "Pbcn", "share_of_atoms": 0.556, "formation_energy_eV_per_atom": -0.523, "structure_is_from": "the Materials Project"}, {"formula": "Rh", "share_of_atoms": 0.444}], "energy_above_that_mixture_meV_per_atom": 73}, "structure": {"cell": {"a": 3.713, "b": 14.761, "c": 3.949}, "sites": [["Rh", "4c", 0, 0.0605, 0.25], ["Rh", "4c", 0, 0.4299, 0.25], ["Se", "4c", 0, 0.6657, 0.25]], "relaxed_in": "r²SCAN+rVV10", "before_relaxation": {"source": "a calculated one from the Alexandria database", "space_group": "Cmcm", "cell": {"a": 3.784, "b": 15.357, "c": 3.979}, "sites": [["Rh", "4c", 0, 0.0595, 0.25], ["Rh", "4c", 0, 0.4319, 0.25], ["Se", "4c", 0, 0.6609, 0.25]]}}, "notes_on_the_results": {"notes": ["The strongest bonds, judged by their lengths, form layers, and the shortest contact between those is Se–Se at 3.68 Å.", "No lower state came from starting with parallel or opposed spins."]}, "run_times": {"relaxation_and_ground_state": ["The learned potential PET-MAD, first guess at the structure, which DFT may not use (6 atoms): 11 s on 4 vCPUs (Intel Xeon).", "r²SCAN+rVV10 single point, 7 runs (6 atoms): from 8 s (320 k-points, light settings) to 21 s (320 k-points, spin-polarised, light settings) on 4 vCPUs (AMD EPYC), summing to 87 s.", "r²SCAN+rVV10 single point, 4 runs (12 atoms, spin-polarised, light settings): from 11 s (168 k-points) to 14 s (160 k-points) on 16 vCPUs (AMD EPYC), summing to 47 s.", "r²SCAN+rVV10 relaxation, 2 runs (6 atoms): 8 s (384 k-points, 8 steps) and 17 s (972 k-points, 6 steps) on 16 vCPUs (AMD EPYC).", "r²SCAN+rVV10 single point with band energies (6 atoms, 450 k-points, bands at 351 k-points): 9 s on 16 vCPUs (AMD EPYC).", "Together these used 28 vCPU-minutes."]}}